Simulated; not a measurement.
{"formula": "CaYAu2Ga4", "space_group": "Amm2", "property": "surface energy and work function", "of": {"face": "(1 0 0)", "terminations": ["CaAu, with Ga at 1.31 Å beneath it as cut", "Ga, with Ga at 0.71 Å and YAu at 2.01 Å beneath it as cut"]}, "method": {"name": "r²SCAN on a slab", "program": "dft", "known_error": "In our r²SCAN tests, work functions were 0.2 eV too low on average and up to 0.7 (37 faces of 16 crystals), and five elements' mean surface energies within 21% of measurement; compounds' are untested."}, "notes": ["The surface stress is rough: in our test on one face of a metal, it went from 0.8 to 1.9 N/m with the mesh and the thickness.", "The cut breaks 21.6 Ca–Ga (3.04 to 3.40 Å), 13.0 Au–Ga (2.71 to 2.73 Å), 4.3 Ca–Au (3.51 Å), 4.3 Ga–Ga (2.62 Å) and 4.3 Y–Au (3.51 Å) bonds per nm², for the two new faces together.", "The slab's two sides differ, so its energy and stress are their means, and any pair of numbers is in the order of the terminations.", "The slab is bare and stoichiometric. A learned potential (PET-OMat) chose its cut and starting positions, from which r²SCAN relaxed it, with its middle held. A reconstruction may have been missed, and no other thickness was tried.", "The values leave out spin–orbit coupling."], "structure": {"cell": {"a": 6.649, "b": 4.491, "c": 10.291}, "sites": [["Ca", "2a", 0, 0, 0], ["Y", "2b", 0.5, 0, 0.1822], ["Au", "2a", 0, 0, 0.2925], ["Au", "2b", 0.5, 0, 0.8894], ["Ga", "4c", 0.1972, 0, 0.7125], ["Ga", "4c", 0.3039, 0, 0.4674]], "relaxed_in": "r²SCAN", "starting_structure": "a calculated one from the Open Quantum Materials Database", "slab": {"atoms": 16, "thickness_A": 13.3, "surface_cell": {"a": 4.49, "b": 5.61, "gamma": 66.4}}}, "values": {"mean_surface_energy_J_per_m2": 1.18, "work_function_eV": [2.8, 4.31], "mean_tensile_surface_stress_averaged_over_directions_N_per_m": 0.4, "outer_atoms_move_out_from_slab_middle_A": [{"Ca": 0.06, "Au": -0.36}, {"Ga": -0.01}]}, "ground_state": {"method": "r²SCAN", "program": "dft", "energy_above_hull_meV_per_atom": 11, "magnetic_order": "none"}, "notes_on_the_results": {"notes": ["Another cut of this face gives 1.22 J/m²."]}, "run_times": {"this_property": ["The learned potential PET-OMat, first guess at the structure, which DFT may not use (8 atoms): 9 s on 4 vCPUs (AMD EPYC).", "The learned potential PET-OMat, screening and relaxations of candidate slabs, 3 runs (at most 112 atoms): from 40 s (1 face) to 3.1 min (13 faces) on 16 vCPUs (AMD EPYC), summing to 4.7 min.", "r²SCAN relaxation in a fixed cell, 6 runs (cell with vacuum): from 67 s (16 atoms, 81 k-points, 5 steps) to 2.5 min (32 atoms, 35 k-points, 6 steps) on 16 vCPUs, summing to 8.8 min.", "r²SCAN single point, 11 runs: from 27 s (8 atoms, 1,690 k-points) to 3.1 min (48 atoms, 50 k-points, cell with vacuum) on 16 vCPUs (Intel Xeon), summing to 15 min.", "Together these used 7.7 vCPU-hours.", "These runs were for 6 cuts of its faces together."]}}